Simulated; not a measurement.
{"material": "amorphous Sc₀.₉Ta₀.₁O₁.₆ on InGaAs₂", "family": "amorphous insulators on silicon, germanium and other cubic channels", "design": {"channel": "InGaAs2", "host": "Sc", "guest": "Ta", "share": 0.1, "nitrogen": 0}, "what": "one periodic stack of amorphous Sc₀.₉Ta₀.₁O₁.₆ and InGaAs₂(001), with two interfaces", "formula": "Ga24In24Sc50Ta6As40O102", "method": "A stack is periodic, with two abrupt interfaces on InGaAs₂(001), and has no native oxide, interlayer, hydrogen or fixed charge. Both of the channel's faces end in Ga and In. The insulator has just enough extra anions to take the electrons of the faces' cut bonds. The channel is an unstrained, ordered cell of eight atoms, and not a random alloy. The insulator was melted and quenched between the faces by the learned potential PET-MAD, with every mass set to 25 u, under restraints that keep the channel whole, its back bonds free of anions, the anions apart and the film unpolarised. Then r²SCAN relaxed it for up to about eight steps at one k-point, with the channel's inner planes held, and lined up the two sides by the potentials at their atoms. The insulator's edges are medians over 6 cells of the glass alone, which PET-MAD quenched and r²SCAN relaxed. They are from PBE0 with 1/ε∞ of exact exchange, in one snapshot of PET-MAD's zero-point and 300 K vibrations. The channel's edges are HSE06's at r²SCAN's lattice, with the valence edge raised as spin–orbit coupling raises r²SCAN's. The code is our DFT code, but for the channel's lattice and spin–orbit shift and the glass's ε∞, which are VASP's.", "check_against_measurements": {"summary": "This method failed its check, against internal photoemission from one group on 12 channels and photoemission from seven groups on silicon. Between channels, a change in the insulator's conduction edge over the channel's valence edge was 0.68 eV off (root mean square), where 0.5 was allowed and predicting no change gives 0.70. A change of insulator was 0.69 eV off for electrons, against 0.64, and 0.87 for holes, against 0.92. Without silica, both were about twice as far off as predicting no change. Against internal photoemission, the conduction edges of insulators other than silica lay 0.5 eV too low on silicon, on average, and 0.5 eV too high on germanium. Barriers for holes were 0.7 eV too high on average, and Al₂O₃'s and HfO₂'s on silicon 0.9 to 2.3 eV too high. Nine of the alloy channels weren't compared, SiGe among them. The channel's gap, which the barrier for electrons subtracts, is unchecked, as are the density, the permittivity and the bonds.", "properties": {}}, "caveats": ["The potential feels no long-range field, and it sets where the ions near the interface end up, and so the interface's dipole. Melting eight pairs again in r²SCAN moved their mean barriers by up to 0.7 eV, and the standard errors leave that out.", "A stack has a gap if r²SCAN gives it over 0.3 eV at its one k-point. The others are averaged in, and the mean is unsound if they are the majority.", "By our own rule, a cell is partly crystallised if its cations' strongest Bragg peak is over half a perfect crystal's. Glassy ones have 0.15 to 0.4 of it, and some lie between.", "The hybrid's gaps of these glasses can miss those of real films by about 2 eV either way. Silica's is 9.9 eV against a measured 8.9 (Afanas'ev and Stesmans, 2000)."], "this_stack": {"electron_barrier_ev": 3.459, "hole_barrier_ev": 1.773, "r2scan_gap_at_one_k_point_ev": 1.573}, "mean_of_all_stacks": {"electron_barrier_ev": 2.668, "hole_barrier_ev": 2.565, "percent_with_a_gap": 100.0}, "partly_crystallised": false, "strongest_bragg_peak_of_the_cations": 0.224, "mean_atom_of_the_channel_faces": {"bonds_to_insulator_anions": 1.938, "bonds_to_insulator_cations": 0.062, "bonds_along_the_face": 0.0, "share_with_under_four_bonds": 0.062}, "largest_force_left_ev_angstrom": 0.029, "quench_ps": 13.8, "structure_from_learned_potential": {"lattice_angstrom": [[11.782, 0.0, 0.0], [0.0, 11.782, 0.0], [0.0, 0.0, 32.65]], "sites_fractional": [["Ga", 0.0391, 0.0354, 0.4521], ["In", 0.2675, 0.2803, 0.4536], ["Ga", 0.9957, 0.5181, 0.4496], ["In", 0.3056, 0.788, 0.4492], ["Ga", 0.4982, 0.0066, 0.4518], ["In", 0.7213, 0.2116, 0.4496], ["Ga", 0.5148, 0.5075, 0.4464], ["In", 0.7203, 0.7118, 0.456], ["As", 0.1164, 0.3874, 0.4081], ["As", 0.3883, 0.1388, 0.4074], ["As", 0.1258, 0.8777, 0.4118], ["As", 0.4001, 0.6356, 0.4028], ["As", 0.6168, 0.3663, 0.4048], ["As", 0.8908, 0.1252, 0.4086], ["As", 0.6151, 0.8696, 0.4103], ["As", 0.8832, 0.6403, 0.4062], ["Ga", 0.004, 0.2553, 0.362], ["In", 0.2525, 0.0063, 0.3627], ["Ga", 0.0046, 0.7578, 0.3616], ["In", 0.2536, 0.5064, 0.3615], ["Ga", 0.5007, 0.2504, 0.3591], ["In", 0.7518, 0.9959, 0.3631], ["Ga", 0.5087, 0.7575, 0.3584], ["In", 0.7538, 0.5019, 0.3618], ["As", 0.1151, 0.125, 0.3157], ["As", 0.385, 0.375, 0.3157], ["As", 0.1151, 0.625, 0.3157], ["As", 0.385, 0.875, 0.3157], ["As", 0.6151, 0.125, 0.3157], ["As", 0.885, 0.375, 0.3157], ["As", 0.6151, 0.625, 0.3157], ["As", 0.885, 0.875, 0.3157], ["Ga", 0.0, 0.0, 0.2706], ["In", 0.25, 0.25, 0.2706], ["Ga", 0.0, 0.5, 0.2706], ["In", 0.25, 0.75, 0.2706], ["Ga", 0.5, 0.0, 0.2706], ["In", 0.75, 0.25, 0.2706], ["Ga", 0.5, 0.5, 0.2706], ["In", 0.75, 0.75, 0.2706], ["As", 0.1151, 0.375, 0.2255], ["As", 0.385, 0.125, 0.2255], ["As", 0.1151, 0.875, 0.2255], ["As", 0.385, 0.625, 0.2255], ["As", 0.6151, 0.375, 0.2255], ["As", 0.885, 0.125, 0.2255], ["As", 0.6151, 0.875, 0.2255], ["As", 0.885, 0.625, 0.2255], ["Ga", 0.0, 0.25, 0.1804], ["In", 0.25, 0.0, 0.1804], ["Ga", 0.0, 0.75, 0.1804], ["In", 0.25, 0.5, 0.1804], ["Ga", 0.5, 0.25, 0.1804], ["In", 0.75, 0.0, 0.1804], ["Ga", 0.5, 0.75, 0.1804], ["In", 0.75, 0.5, 0.1804], ["As", 0.1151, 0.125, 0.1353], ["As", 0.385, 0.375, 0.1353], ["As", 0.1151, 0.625, 0.1353], ["As", 0.385, 0.875, 0.1353], ["As", 0.6151, 0.125, 0.1353], ["As", 0.885, 0.375, 0.1353], ["As", 0.6151, 0.625, 0.1353], ["As", 0.885, 0.875, 0.1353], ["Ga", 0.0011, 0.9958, 0.0884], ["In", 0.2519, 0.2451, 0.0927], ["Ga", 0.9928, 0.5073, 0.0917], ["In", 0.2485, 0.7545, 0.0904], ["Ga", 0.4991, 0.0014, 0.0907], ["In", 0.744, 0.2523, 0.0884], ["Ga", 0.5036, 0.5014, 0.0886], ["In", 0.7471, 0.7532, 0.0877], ["As", 0.1166, 0.3782, 0.0524], ["As", 0.3721, 0.1149, 0.0453], ["As", 0.1135, 0.8671, 0.0413], ["As", 0.3939, 0.6394, 0.0461], ["As", 0.6064, 0.3725, 0.0404], ["As", 0.8741, 0.1149, 0.0405], ["As", 0.6082, 0.8834, 0.0427], ["As", 0.8833, 0.6255, 0.0417], ["Ga", 0.9715, 0.2794, 0.0162], ["In", 0.2664, 0.9695, 0.9967], ["Ga", 0.0269, 0.7172, 0.9942], ["In", 0.2434, 0.5181, 0.0105], ["Ga", 0.4401, 0.2683, 0.0025], ["In", 0.7101, 0.0223, 0.9922], ["Ga", 0.4884, 0.7688, 0.9946], ["In", 0.7675, 0.4785, 0.9975], ["Sc", 0.8749, 0.2317, 0.5613], ["O", 0.0444, 0.8711, 0.7635], ["Sc", 0.5413, 0.3919, 0.7184], ["Sc", 0.0934, 0.2576, 0.6314], ["O", 0.4473, 0.0268, 0.7927], ["Sc", 0.9533, 0.8095, 0.8094], ["Ta", 0.8647, 0.7505, 0.5575], ["O", 0.0141, 0.1765, 0.7325], ["O", 0.7582, 0.7571, 0.5149], ["Sc", 0.8822, 0.4231, 0.6268], ["Sc", 0.0217, 0.514, 0.7006], ["Sc", 0.476, 0.7192, 0.6838], ["Sc", 0.7792, 0.1024, 0.8597], ["O", 0.0049, 0.7989, 0.9476], ["Sc", 0.4345, 0.6265, 0.77], ["O", 0.9662, 0.5882, 0.9092], ["O", 0.8404, 0.4147, 0.5627], ["O", 0.6534, 0.1158, 0.8102], ["O", 0.3515, 0.4508, 0.6503], ["Sc", 0.6796, 0.0598, 0.7018], ["O", 0.1061, 0.0637, 0.8059], ["O", 0.193, 0.2374, 0.6833], ["O", 0.7919, 0.4723, 0.8427], ["O", 0.4479, 0.539, 0.8231], ["Sc", 0.6135, 0.1533, 0.5391], ["Sc", 0.4605, 0.9414, 0.7354], ["O", 0.5246, 0.3306, 0.6605], ["Ta", 0.3642, 0.564, 0.5294], ["Sc", 0.8846, 0.2002, 0.6914], ["O", 0.4612, 0.5411, 0.7178], ["O", 0.8821, 0.5588, 0.6653], ["O", 0.0313, 0.1474, 0.5814], ["O", 0.2889, 0.9149, 0.7507], ["O", 0.4908, 0.6478, 0.5404], ["O", 0.723, 0.2498, 0.7061], ["O", 0.4857, 0.8579, 0.8833], ["O", 0.4649, 0.0711, 0.5513], ["O", 0.9536, 0.4671, 0.7792], ["O", 0.71, 0.2211, 0.8946], ["Sc", 0.28, 0.5216, 0.7004], ["O", 0.6446, 0.9243, 0.7403], ["Sc", 0.3677, 0.2005, 0.5736], ["O", 0.2315, 0.0763, 0.5544], ["Sc", 0.722, 0.2252, 0.7721], ["O", 0.1867, 0.8525, 0.5533], ["O", 0.9773, 0.3445, 0.6735], ["Sc", 0.1139, 0.5546, 0.789], ["Sc", 0.7378, 0.9647, 0.7902], ["O", 0.0102, 0.2923, 0.522], ["Sc", 0.1615, 0.2644, 0.7441], ["Sc", 0.5589, 0.5623, 0.9233], ["Sc", 0.0261, 0.4605, 0.9383], ["O", 0.9891, 0.8109, 0.5222], ["Sc", 0.5662, 0.7524, 0.5839], ["O", 0.239, 0.7345, 0.8861], ["O", 0.7453, 0.6886, 0.593], ["O", 0.192, 0.4895, 0.8456], ["Ta", 0.5733, 0.2241, 0.9215], ["O", 0.3172, 0.2986, 0.8726], ["O", 0.0161, 0.044, 0.5092], ["O", 0.3916, 0.4527, 0.5714], ["O", 0.6158, 0.1633, 0.9729], ["O", 0.7337, 0.9188, 0.9426], ["O", 0.2567, 0.2739, 0.5182], ["O", 0.557, 0.275, 0.579], ["Sc", 0.6695, 0.7455, 0.7494], ["Sc", 0.0391, 0.0407, 0.8605], ["Sc", 0.4943, 0.9854, 0.6237], ["O", 0.4943, 0.7714, 0.7489], ["Sc", 0.6144, 0.5047, 0.8224], ["Sc", 0.3071, 0.131, 0.899], ["O", 0.8092, 0.762, 0.8882], ["O", 0.4031, 0.2203, 0.9481], ["O", 0.6227, 0.599, 0.7765], ["O", 0.0824, 0.3125, 0.8135], ["O", 0.2823, 0.6899, 0.5007], ["Sc", 0.3158, 0.5989, 0.8558], ["O", 0.0813, 0.5606, 0.4935], ["O", 0.1755, 0.3918, 0.9244], ["O", 0.642, 0.8945, 0.6047], ["O", 0.1081, 0.587, 0.9774], ["Sc", 0.7424, 0.4433, 0.5126], ["O", 0.9041, 0.056, 0.8983], ["Sc", 0.3397, 0.937, 0.543], ["O", 0.3613, 0.4016, 0.9889], ["O", 0.6422, 0.5563, 0.4755], ["O", 0.5398, 0.3808, 0.9207], ["O", 0.1471, 0.5281, 0.661], ["O", 0.0789, 0.6423, 0.7373], ["Ta", 0.9214, 0.3824, 0.8256], ["Sc", 0.9973, 0.4641, 0.5388], ["Sc", 0.3532, 0.2633, 0.665], ["O", 0.571, 0.7144, 0.9515], ["O", 0.3887, 0.549, 0.9099], ["O", 0.9916, 0.3766, 0.8801], ["O", 0.7601, 0.1041, 0.5643], ["O", 0.7292, 0.275, 0.5096], ["O", 0.14, 0.1725, 0.8827], ["Sc", 0.513, 0.9987, 0.8474], ["O", 0.8812, 0.4666, 0.4845], ["O", 0.3958, 0.3157, 0.7255], ["Sc", 0.504, 0.4612, 0.6184], ["Sc", 0.354, 0.3895, 0.9261], ["O", 0.1484, 0.1446, 0.4664], ["Ta", 0.1577, 0.3311, 0.8654], ["O", 0.9151, 0.3767, 0.9784], ["Sc", 0.0463, 0.9425, 0.5571], ["O", 0.6037, 0.0984, 0.4776], ["Sc", 0.8034, 0.5921, 0.8896], ["O", 0.8989, 0.8861, 0.5888], ["O", 0.3917, 0.1293, 0.6286], ["O", 0.5294, 0.6356, 0.6289], ["Sc", 0.2697, 0.0221, 0.7975], ["Sc", 0.7246, 0.6128, 0.6478], ["O", 0.3152, 0.9962, 0.8592], ["Sc", 0.4531, 0.1982, 0.7683], ["O", 0.2851, 0.1802, 0.7756], ["O", 0.9671, 0.6273, 0.5634], ["O", 0.4706, 0.8897, 0.6749], ["O", 0.2181, 0.5788, 0.5621], ["O", 0.6801, 0.9495, 0.8566], ["O", 0.4912, 0.129, 0.8852], ["O", 0.0482, 0.4031, 0.597], ["O", 0.6294, 0.6197, 0.8732], ["O", 0.7288, 0.5281, 0.9398], ["O", 0.8064, 0.082, 0.7487], ["Sc", 0.3288, 0.8676, 0.9061], ["Sc", 0.6458, 0.8147, 0.9009], ["O", 0.3703, 0.843, 0.97], ["O", 0.0214, 0.8709, 0.8686], ["Sc", 0.6574, 0.2608, 0.6321], ["O", 0.6904, 0.4507, 0.6316], ["O", 0.8345, 0.2543, 0.6226], ["O", 0.3084, 0.6917, 0.7048], ["O", 0.0302, 0.6682, 0.8291], ["O", 0.3929, 0.9194, 0.4813], ["O", 0.8358, 0.0475, 0.6683], ["O", 0.267, 0.661, 0.7907], ["O", 0.1695, 0.438, 0.7409], ["O", 0.7957, 0.8016, 0.7863], ["O", 0.2451, 0.2917, 0.6073], ["Sc", 0.0694, 0.7155, 0.8878], ["Sc", 0.1254, 0.6991, 0.5303], ["Sc", 0.9857, 0.0354, 0.7648], ["O", 0.631, 0.0913, 0.6413], ["Ta", 0.1241, 0.1766, 0.5262], ["Sc", 0.1961, 0.7702, 0.7449], ["O", 0.8935, 0.002, 0.8182], ["O", 0.5873, 0.3363, 0.777], ["O", 0.3997, 0.4693, 0.4833], ["O", 0.8438, 0.2476, 0.8159], ["Sc", 0.2211, 0.4672, 0.6087], ["O", 0.4288, 0.8586, 0.585], ["Sc", 0.89, 0.8899, 0.9163], ["O", 0.5205, 0.1102, 0.7228], ["O", 0.2515, 0.0072, 0.936], ["O", 0.6565, 0.7012, 0.6923], ["Sc", 0.7707, 0.9991, 0.6134]]}, "structure_after_r2scan": {"lattice_angstrom": [[11.782, 0.0, 0.0], [0.0, 11.782, 0.0], [0.0, 0.0, 32.65]], "sites_fractional": [["Ga", 0.0399, 0.0333, 0.4512], ["In", 0.2677, 0.2793, 0.4541], ["Ga", 0.9921, 0.5113, 0.4487], ["In", 0.3024, 0.7827, 0.4487], ["Ga", 0.494, 0.0013, 0.4508], ["In", 0.7176, 0.2073, 0.449], ["Ga", 0.5128, 0.5024, 0.4461], ["In", 0.7171, 0.7061, 0.4561], ["As", 0.1148, 0.3816, 0.4078], ["As", 0.3863, 0.1374, 0.4071], ["As", 0.1232, 0.8737, 0.4112], ["As", 0.3994, 0.6323, 0.4024], ["As", 0.6154, 0.3627, 0.404], ["As", 0.8902, 0.1249, 0.4085], ["As", 0.6139, 0.8653, 0.4099], ["As", 0.8817, 0.6392, 0.4061], ["Ga", 0.003, 0.2535, 0.3618], ["In", 0.2505, 0.0042, 0.3631], ["Ga", 0.0032, 0.7559, 0.3615], ["In", 0.2512, 0.5034, 0.3621], ["Ga", 0.4987, 0.2483, 0.3588], ["In", 0.7512, 0.995, 0.3637], ["Ga", 0.5074, 0.7556, 0.3584], ["In", 0.753, 0.5007, 0.3623], ["As", 0.1151, 0.125, 0.3157], ["As", 0.385, 0.375, 0.3157], ["As", 0.1151, 0.625, 0.3157], ["As", 0.385, 0.875, 0.3157], ["As", 0.6151, 0.125, 0.3157], ["As", 0.885, 0.375, 0.3157], ["As", 0.6151, 0.625, 0.3157], ["As", 0.885, 0.875, 0.3157], ["Ga", 0.0, 0.0, 0.2706], ["In", 0.25, 0.25, 0.2706], ["Ga", 0.0, 0.5, 0.2706], ["In", 0.25, 0.75, 0.2706], ["Ga", 0.5, 0.0, 0.2706], ["In", 0.75, 0.25, 0.2706], ["Ga", 0.5, 0.5, 0.2706], ["In", 0.75, 0.75, 0.2706], ["As", 0.1151, 0.375, 0.2255], ["As", 0.385, 0.125, 0.2255], ["As", 0.1151, 0.875, 0.2255], ["As", 0.385, 0.625, 0.2255], ["As", 0.6151, 0.375, 0.2255], ["As", 0.885, 0.125, 0.2255], ["As", 0.6151, 0.875, 0.2255], ["As", 0.885, 0.625, 0.2255], ["Ga", 0.0, 0.25, 0.1804], ["In", 0.25, 0.0, 0.1804], ["Ga", 0.0, 0.75, 0.1804], ["In", 0.25, 0.5, 0.1804], ["Ga", 0.5, 0.25, 0.1804], ["In", 0.75, 0.0, 0.1804], ["Ga", 0.5, 0.75, 0.1804], ["In", 0.75, 0.5, 0.1804], ["As", 0.1151, 0.125, 0.1353], ["As", 0.385, 0.375, 0.1353], ["As", 0.1151, 0.625, 0.1353], ["As", 0.385, 0.875, 0.1353], ["As", 0.6151, 0.125, 0.1353], ["As", 0.885, 0.375, 0.1353], ["As", 0.6151, 0.625, 0.1353], ["As", 0.885, 0.875, 0.1353], ["Ga", 0.0016, 0.9947, 0.0883], ["In", 0.2529, 0.2436, 0.0924], ["Ga", 0.9937, 0.5059, 0.0913], ["In", 0.2486, 0.7539, 0.0899], ["Ga", 0.5003, 0.9995, 0.0905], ["In", 0.7444, 0.251, 0.0881], ["Ga", 0.504, 0.4992, 0.0885], ["In", 0.7489, 0.7517, 0.0874], ["As", 0.1182, 0.3775, 0.0521], ["As", 0.3723, 0.1106, 0.0455], ["As", 0.1104, 0.864, 0.0409], ["As", 0.3942, 0.6359, 0.0463], ["As", 0.6045, 0.3687, 0.0402], ["As", 0.8737, 0.1111, 0.0406], ["As", 0.6082, 0.8792, 0.0427], ["As", 0.8832, 0.6221, 0.0414], ["Ga", 0.972, 0.2761, 0.0172], ["In", 0.2671, 0.9636, 0.9969], ["Ga", 0.0267, 0.7101, 0.9932], ["In", 0.2452, 0.5153, 0.0091], ["Ga", 0.4395, 0.2623, 0.002], ["In", 0.7096, 0.0165, 0.9913], ["Ga", 0.4883, 0.7632, 0.9943], ["In", 0.766, 0.4739, 0.9978], ["Sc", 0.872, 0.2206, 0.5601], ["O", 0.0384, 0.8576, 0.7628], ["Sc", 0.5332, 0.3828, 0.719], ["Sc", 0.0927, 0.2475, 0.6307], ["O", 0.444, 0.013, 0.7922], ["Sc", 0.9471, 0.7995, 0.8097], ["Ta", 0.8617, 0.742, 0.5572], ["O", 0.011, 0.1627, 0.7316], ["O", 0.7544, 0.7504, 0.5148], ["Sc", 0.8782, 0.4102, 0.6252], ["Sc", 0.0155, 0.498, 0.7001], ["Sc", 0.4696, 0.7058, 0.6837], ["Sc", 0.7735, 0.092, 0.8588], ["O", 0.0043, 0.792, 0.9471], ["Sc", 0.4323, 0.6143, 0.7715], ["O", 0.9633, 0.5805, 0.91], ["O", 0.8397, 0.4052, 0.5612], ["O", 0.6492, 0.1042, 0.8088], ["O", 0.3467, 0.4455, 0.6503], ["Sc", 0.6759, 0.047, 0.701], ["O", 0.102, 0.05, 0.8051], ["O", 0.1902, 0.2238, 0.6824], ["O", 0.7877, 0.461, 0.8435], ["O", 0.4457, 0.529, 0.8251], ["Sc", 0.6115, 0.1414, 0.538], ["Sc", 0.4566, 0.9277, 0.7351], ["O", 0.5198, 0.324, 0.6605], ["Ta", 0.36, 0.556, 0.5281], ["Sc", 0.881, 0.1861, 0.6907], ["O", 0.4501, 0.5309, 0.7187], ["O", 0.876, 0.5429, 0.6644], ["O", 0.0294, 0.1382, 0.5803], ["O", 0.2853, 0.9013, 0.7504], ["O", 0.4851, 0.6432, 0.5377], ["O", 0.7189, 0.2362, 0.7047], ["O", 0.4818, 0.8471, 0.8834], ["O", 0.4617, 0.0603, 0.5492], ["O", 0.9481, 0.4542, 0.7797], ["O", 0.7052, 0.2107, 0.894], ["Sc", 0.2707, 0.5147, 0.7004], ["O", 0.6417, 0.9102, 0.7393], ["Sc", 0.3696, 0.1908, 0.5733], ["O", 0.2298, 0.0681, 0.5539], ["Sc", 0.7184, 0.2143, 0.7712], ["O", 0.1835, 0.8442, 0.5517], ["O", 0.9735, 0.3295, 0.6716], ["Sc", 0.1095, 0.5425, 0.7889], ["Sc", 0.7322, 0.9524, 0.7896], ["O", 0.0079, 0.2822, 0.5207], ["Sc", 0.1586, 0.2501, 0.7431], ["Sc", 0.5555, 0.5536, 0.9237], ["Sc", 0.0236, 0.4528, 0.9388], ["O", 0.9853, 0.803, 0.5212], ["Sc", 0.5629, 0.7434, 0.5826], ["O", 0.2357, 0.7259, 0.8853], ["O", 0.7429, 0.6788, 0.5923], ["O", 0.1882, 0.4787, 0.8457], ["Ta", 0.5695, 0.2156, 0.9212], ["O", 0.3128, 0.2894, 0.8729], ["O", 0.0163, 0.0373, 0.5078], ["O", 0.3913, 0.4474, 0.5703], ["O", 0.6131, 0.1559, 0.9726], ["O", 0.7308, 0.9105, 0.9423], ["O", 0.255, 0.2675, 0.5181], ["O", 0.5511, 0.2595, 0.5783], ["Sc", 0.6652, 0.7318, 0.7489], ["Sc", 0.0346, 0.0312, 0.8597], ["Sc", 0.4918, 0.9733, 0.6237], ["O", 0.4899, 0.7576, 0.7481], ["Sc", 0.6116, 0.4944, 0.8239], ["Sc", 0.304, 0.1218, 0.8988], ["O", 0.8071, 0.7531, 0.888], ["O", 0.4003, 0.2128, 0.9483], ["O", 0.6174, 0.5854, 0.7769], ["O", 0.077, 0.3, 0.8146], ["O", 0.2769, 0.6813, 0.4987], ["Sc", 0.3112, 0.5885, 0.8563], ["O", 0.0788, 0.551, 0.4924], ["O", 0.1726, 0.3824, 0.9252], ["O", 0.6394, 0.8854, 0.6027], ["O", 0.1085, 0.5817, 0.9764], ["Sc", 0.7413, 0.4361, 0.5121], ["O", 0.8989, 0.0466, 0.8971], ["Sc", 0.337, 0.9287, 0.5424], ["O", 0.3621, 0.3963, 0.9889], ["O", 0.6407, 0.5499, 0.4748], ["O", 0.5367, 0.3724, 0.9191], ["O", 0.1395, 0.5132, 0.6601], ["O", 0.0771, 0.6267, 0.7361], ["Ta", 0.9167, 0.3701, 0.8261], ["Sc", 0.9961, 0.4532, 0.5378], ["Sc", 0.35, 0.2525, 0.6645], ["O", 0.57, 0.7065, 0.9518], ["O", 0.3845, 0.5407, 0.9107], ["O", 0.9881, 0.3683, 0.8808], ["O", 0.7601, 0.0908, 0.5612], ["O", 0.7233, 0.2687, 0.5089], ["O", 0.1365, 0.1621, 0.8828], ["Sc", 0.5078, 0.9879, 0.8474], ["O", 0.878, 0.4566, 0.4826], ["O", 0.3908, 0.3016, 0.7249], ["Sc", 0.4987, 0.4556, 0.6187], ["Sc", 0.3504, 0.3809, 0.926], ["O", 0.1515, 0.1388, 0.4656], ["Ta", 0.1526, 0.321, 0.8662], ["O", 0.9128, 0.3726, 0.9797], ["Sc", 0.0433, 0.9343, 0.5563], ["O", 0.6002, 0.0929, 0.4758], ["Sc", 0.801, 0.5828, 0.8897], ["O", 0.8973, 0.8771, 0.5884], ["O", 0.3911, 0.1183, 0.628], ["O", 0.5263, 0.6274, 0.628], ["Sc", 0.266, 0.0086, 0.7972], ["Sc", 0.7206, 0.6006, 0.6468], ["O", 0.3124, 0.9863, 0.8594], ["Sc", 0.4498, 0.1837, 0.7673], ["O", 0.2819, 0.1656, 0.7748], ["O", 0.9641, 0.6186, 0.5621], ["O", 0.4691, 0.8767, 0.6743], ["O", 0.2149, 0.5694, 0.5606], ["O", 0.6753, 0.9386, 0.856], ["O", 0.4874, 0.1198, 0.885], ["O", 0.0464, 0.3914, 0.5956], ["O", 0.6272, 0.6116, 0.8738], ["O", 0.7256, 0.5198, 0.9401], ["O", 0.8017, 0.0703, 0.7477], ["Sc", 0.3254, 0.8587, 0.906], ["Sc", 0.6431, 0.8048, 0.9004], ["O", 0.3693, 0.8368, 0.9705], ["O", 0.0176, 0.8619, 0.8682], ["Sc", 0.6509, 0.2513, 0.6321], ["O", 0.6852, 0.4395, 0.629], ["O", 0.8271, 0.2424, 0.6203], ["O", 0.2994, 0.6849, 0.7014], ["O", 0.0261, 0.658, 0.8287], ["O", 0.389, 0.9136, 0.48], ["O", 0.8335, 0.0354, 0.6673], ["O", 0.263, 0.6461, 0.7892], ["O", 0.1615, 0.4234, 0.7399], ["O", 0.7899, 0.7892, 0.7866], ["O", 0.2461, 0.2829, 0.6072], ["Sc", 0.066, 0.7069, 0.8873], ["Sc", 0.1211, 0.6908, 0.5294], ["Sc", 0.9807, 0.0223, 0.7641], ["O", 0.6292, 0.0798, 0.6402], ["Ta", 0.1236, 0.1683, 0.5258], ["Sc", 0.1907, 0.7582, 0.7436], ["O", 0.8885, 0.9901, 0.8173], ["O", 0.5817, 0.3219, 0.7758], ["O", 0.3949, 0.46, 0.4814], ["O", 0.8386, 0.2356, 0.8157], ["Sc", 0.218, 0.4583, 0.6081], ["O", 0.4258, 0.8492, 0.5843], ["Sc", 0.8871, 0.8814, 0.916], ["O", 0.5163, 0.0955, 0.7216], ["O", 0.25, 0.9993, 0.9363], ["O", 0.6509, 0.6816, 0.6926], ["Sc", 0.7679, 0.9906, 0.6122]]}, "definitions": "The barrier for holes is the channel's valence edge less the insulator's, and that for electrons is the insulator's conduction edge less the channel's. By our own rule, the glass's valence edge passes over one filled level for every 20 anions, which in oxides usually puts it 0.2 to 0.7 eV under the highest, and with nitrogen can put it further. Its conduction edge passes over up to as many empty levels that are spread over fewer than ten atoms.", "run_times": ["r²SCAN and HSE06 on the channel's crystal in our DFT code (8 atoms): 279 s on 16 vCPUs (AMD EPYC).", "melt, quench and vibrations of the glass with PET-MAD, 6 runs (104 atoms): 927 to 2,133 s each on 4 vCPUs (AMD EPYC, Intel Xeon).", "r²SCAN relaxation of the glass in our DFT code, 6 runs (104 atoms): 109 to 692 s each on 16 vCPUs (AMD EPYC, Intel Xeon).", "levels of the glass in our DFT code, once with HSE06 and twice with dielectric-dependent PBE0, 6 runs (104 atoms): 247 to 506 s each on 16 vCPUs (AMD EPYC, Intel Xeon).", "melt and quench of the insulator on the channel with PET-MAD, 10 runs (246 atoms): 811 to 1,333 s each on 16 vCPUs (AMD EPYC, Intel Xeon).", "r²SCAN relaxation of the stack in our DFT code, 10 runs (246 atoms): 301 to 502 s each on 16 vCPUs (AMD EPYC)."]}